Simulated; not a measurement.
{"formula": "Sc4HfAl5", "space_group": "P4/mmm", "property": "magnetic ground state among collinear orders", "method": {"name": "r²SCAN", "program": "dft", "known_error": "On metals with no moment on V to Ni or in an f shell in our tests, it told rightly whether a magnet has a net moment or is an antiferromagnet in 4 of 7, gave moments to 7 of 18 that have no magnetic order, and made weak magnets' moments several times too large. Its competing phases and elements may have used any of our builds. Put on one zero, their energies agreed within 0.13 meV per atom in nine of ten, but about one magnetic run in fifty ended in another state."}, "notes": ["The moments are spins alone, and a site's is that within a sphere whose radius is about 0.4 of its atom's shortest bond.", "A label such as Sc1 counts that element's sites, in the structure's order.", "The values with spin–orbit coupling rest on a further run, with no atom moved and the spins started along c. All the others leave it out."], "caution": "Some of these results are doubtful; see the notes after them.", "structure": {"cell": {"a": 3.037, "c": 20.793}, "sites": [["Sc", "2g", 0, 0, 0.1991], ["Sc", "2g", 0, 0, 0.3996], ["Hf", "1a", 0, 0, 0], ["Al", "1d", 0.5, 0.5, 0.5], ["Al", "2h", 0.5, 0.5, 0.0979], ["Al", "2h", 0.5, 0.5, 0.2994]], "relaxed_in": "r²SCAN", "starting_structure": "a calculated one from the Alexandria database"}, "values": {"magnetic_order": "antiferromagnetic", "kind_of_order_is_decided_in_this_method": false, "net_moment_μB_per_formula_unit": 0.0, "site_moments_μB": {"Sc1": [0.26, -0.26], "Sc2": [0.25, -0.25]}, "with_spin_orbit": {"sizes_of_spin_moments_μB": {"Sc": 0.25}}, "without_it_on_the_same_k_points": {"sizes_of_spin_moments_μB": {"Sc": 0.25}}, "list_of_orders": [{"order": "the ground state's order (spins opposed in all of the Sc1–Sc2 pairs at 4.23 Å, all of the Sc2–Sc2 pairs at 4.24 Å, none at 4.27 Å and all of the Sc1–Sc1 pairs at 8.31 Å)", "energy_meV_per_magnetic_atom": -4.6}, {"order": "spins opposed in half of the Sc1–Sc2 pairs at 4.23 Å, all of the Sc2–Sc2 pairs at 4.24 Å, none at 4.27 Å and none of the Sc1–Sc1 pairs at 8.31 Å", "energy_meV_per_magnetic_atom": -3.7}, {"order": "spins opposed in all of the Sc1–Sc2 pairs at 4.23 Å, none of the Sc2–Sc2 pairs at 4.24 Å, none at 4.27 Å and none of the Sc1–Sc1 pairs at 8.31 Å", "energy_meV_per_magnetic_atom": -3.7}, {"order": "parallel spins", "energy_meV_per_magnetic_atom": 0}]}, "ground_state": {"method": "r²SCAN", "program": "dft", "energy_above_hull_meV_per_atom": 22}, "notes_on_the_results": {"notes": ["By their coarse meshes of k-points, the list's energies can be several meV off.", "The magnetic order is undecided, since the lowest states are too close to rank with confidence. One of them has a net moment of 0.7 μB per formula unit, and the values are for another. Spins are parallel out to 3.04 Å, and opposed in all of the Sc1–Sc2 pairs at 4.17 Å and in all of the Sc2–Sc2 pairs at 4.17 Å. The spins form alternating (001) layers, 4.2 to 8.3 Å apart. DFT often gives a metal weak moments that the real one lacks, so this one's may not be real.", "This is the lowest state found from 27 collinear starts. The list's distances and energies, per Sc, are from rougher runs with fewer k-points, on the structure relaxed from parallel spins. With the two compared states relaxed and with the full k-points, this state lies 5.2 meV per Sc below parallel spins. The list leaves out further states, from −2.9 up."]}}